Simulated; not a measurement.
{"formula": "LaCu2F6", "space_group": "C2/m", "property": "phonon spectrum", "method": {"name": "harmonic phonons by finite displacements in r²SCAN", "program": "The DFT code for the forces and phonopy 4.13 for the interpolation, with our own scripts for the force constants and sums", "known_error": "In our tests on crystals that r²SCAN makes magnetic metals, the highest optical frequency at Γ, without any longitudinal shift, was typically 4% from the measured one and at worst 19% (12 crystals), but it gave a stable ferromagnet (hcp Co) a large imaginary mode in two programs."}, "notes": ["The force constants are from frozen waves at 6 distinct wavevectors, on a superlattice that is at least 8 Å across. The softest waves were calculated again with more k-points.", "The electrons are smeared by 0.15 eV, which weakens any anomaly that comes from the Fermi surface.", "The sums over the modes are given whether or not the crystal survives to each temperature, and leave out anharmonicity, thermal expansion, the electrons' part and the spins' part.", "The k-points can move a metal's low modes far: in our tests a denser mesh raised one by half in one metal, and made a large imaginary one real in another.", "The spectrum is that of this magnetic state, and weak moments that the real metal lacks could hide an instability.", "An instability that the Fermi surface causes between the calculated wavevectors could be missed, as could a weak one to a uniform strain.", "The Debye temperature is that of a Debye spectrum with the same mean frequency, and can lie far from the usual one, which rests on the sound waves.", "Wavevectors q are in the reciprocal axes of the conventional cell.", "The remaining notes are on the crystal's structure and ground state.", "Without a U, r²SCAN can turn an insulating oxide or halide with moments into a metal.", "r²SCAN can give a metal moments that are too large, or that the real one lacks, and can choose the wrong order."], "caution": "Some of these results are doubtful; see the notes after them.", "structure": {"cell": {"a": 10.878, "b": 4.073, "c": 7.447, "beta": 126.34}, "sites": [["La", "2a", 0, 0, 0], ["Cu", "4i", 0.1785, 0, 0.6179], ["F", "4i", 0.0046, 0, 0.6893], ["F", "4i", 0.2703, 0, 0.3536], ["F", "4i", 0.3569, 0, 0.9351]], "relaxed_in": "r²SCAN", "starting_structure": "a calculated one from the Alexandria database"}, "values": {"has_imaginary_modes": null, "highest_frequency_cm-1": 473, "optical_frequencies_at_gamma_cm-1": [55, 70, 99, 106, 110, 123, 128, 143, 150, 157, 218, 223, 242, 265, 272, 279, 281, 287, 298, 345, 356, 385, 405, 446], "frequencies_at_zone_boundary_cm-1": {"q = (1, 0, 1/2)": [13, 42, 68, 73, 82, 96, 98, 99, 115, 123, 135, 168, 169, 221, 231, 241, 250, 272, 279, 289, 289, 331, 345, 355, 399, 403, 413], "q = (1, 0, 0)": [30, 34, 54, 78, 88, 91, 102, 111, 132, 134, 137, 141, 164, 216, 218, 243, 262, 274, 275, 276, 295, 299, 349, 350, 352, 402, 472], "q = (0, 0, 1/2)": [35, 45, 73, 76, 82, 87, 102, 122, 124, 124, 127, 148, 152, 211, 223, 233, 249, 257, 273, 276, 316, 329, 332, 348, 354, 413, 473], "q = (1/2, 1/2, 0)": [41, 60, 74, 80, 108, 111, 115, 129, 131, 140, 152, 172, 177, 192, 205, 212, 222, 238, 265, 284, 284, 298, 326, 330, 379, 400, 452], "q = (1/2, 1/2, 1/2)": [55, 67, 80, 93, 98, 106, 113, 123, 137, 144, 155, 169, 175, 194, 208, 208, 223, 236, 270, 287, 289, 300, 311, 344, 375, 412, 439]}, "dispersion_cm-1": {"(ζ, 0, 0)": {"ζ = 0": [0, 0, 0, 55, 70, 99, 106, 110, 123, 128, 143, 150, 157, 218, 223, 242, 265, 272, 279, 281, 287, 298, 345, 356, 385, 405, 446], "ζ = 1/2*": [28, 29, 65, 68, 69, 90, 98, 120, 123, 124, 130, 150, 169, 214, 223, 241, 257, 268, 272, 278, 286, 333, 346, 347, 355, 405, 463], "ζ = 1": [30, 34, 54, 78, 88, 91, 102, 111, 132, 134, 137, 141, 164, 216, 218, 243, 262, 274, 275, 276, 295, 299, 349, 350, 352, 402, 472]}, "(0, ζ, 0)": {"ζ = 0": [0, 0, 0, 55, 70, 99, 106, 110, 123, 128, 143, 150, 157, 218, 223, 242, 265, 272, 279, 281, 287, 298, 345, 356, 385, 405, 446], "ζ = 1/2*": [46, 69, 73, 76, 99, 106, 128, 131, 132, 143, 149, 170, 177, 194, 206, 213, 217, 240, 273, 281, 288, 298, 311, 340, 385, 390, 453], "ζ = 1": [30, 34, 54, 78, 88, 91, 102, 111, 132, 134, 137, 141, 164, 216, 218, 243, 262, 274, 275, 276, 295, 299, 349, 350, 352, 402, 472]}, "(0, 0, ζ)": {"ζ = 0": [0, 0, 0, 55, 70, 99, 106, 110, 123, 128, 143, 150, 157, 218, 223, 242, 265, 272, 279, 281, 287, 298, 345, 356, 385, 405, 446], "ζ = 1/4*": [26, 28, 59, 62, 70, 97, 97, 112, 120, 129, 141, 147, 159, 213, 225, 238, 253, 270, 272, 278, 296, 318, 346, 355, 356, 413, 461], "ζ = 1/2": [35, 45, 73, 76, 82, 87, 102, 122, 124, 124, 127, 148, 152, 211, 223, 233, 249, 257, 273, 276, 316, 329, 332, 348, 354, 413, 473]}}, "density_of_states": {"bin_width_cm-1": 25, "percent_of_modes": [1, 4, 7, 8, 11, 10, 8, 1, 8, 7, 6, 8, 4, 6, 2, 2, 3, 2, 2]}, "mean_frequency_cm-1": 207, "mean_frequency_by_element_cm-1": {"La": 131, "Cu": 154, "F": 238}, "debye_temperature_of_the_mean_frequency_K": 397, "widest_gap_cm-1": 13, "branch_groups": [{"branches": 13, "range_cm-1": [0, 178], "kinetic_energy_percent": {"F": 47, "Cu": 35, "La": 18}}, {"branches": 14, "range_cm-1": [191, 473], "kinetic_energy_percent": {"F": 85, "Cu": 11}}], "zero_point_energy_meV_per_atom": 38.5, "vibrational_free_energy_meV_per_atom": {"50 K": 38, "100 K": 34, "200 K": 17, "298 K": -10, "600 K": -135, "1000 K": -360}, "vibrational_entropy_J_per_K_mol_atoms": {"50 K": 3.7, "100 K": 10.4, "200 K": 22.3, "298 K": 30.8, "600 K": 47.3, "1000 K": 59.9}, "isochoric_heat_capacity_J_per_K_mol_atoms": {"50 K": 6.3, "100 K": 13.4, "200 K": 20.2, "298 K": 22.5, "600 K": 24.3, "1000 K": 24.7}, "isochoric_specific_heat_at_298_K_J_per_g_K": 0.534, "mean_on_site_force_constant_N_per_m": {"La": 193, "Cu": 128, "F": 76}, "rms_displacement_along_one_axis_at_298_K_Å": null, "rms_displacement_along_one_axis_at_0_K_Å": null, "rms_displacement_by_axis_at_298_K_Å": null}, "ground_state": {"method": "r²SCAN", "program": "dft", "energy_above_hull_meV_per_atom": 134, "magnetic_order": "ferromagnetic", "kind_of_order_is_decided_in_this_method": false}, "notes_on_the_results": {"notes": ["No mode is imaginary at the wavevectors that were calculated. Between them the interpolation dips to 21i cm⁻¹ in a few modes, which is probably its own error. Calculated directly at q = (1/6, 1/6, −1/6), where it gave 17i, the lowest mode is 23 cm⁻¹.", "The zone's boundary is listed only where a wave doubles the cell. The softest mode there has 37% of its kinetic energy on La, 36% on Cu and 27% on F, and moves the atoms mostly along b.", "The displacements are unsettled and may be far off, and the sums at 50 to 200 K are less sure than the rest, since they rest on the longest waves, which the interpolation makes too soft.", "A mode at Γ or on the zone's boundary is too soft, beside the calculation's noise, to be sure of its frequency or that it's real.", "It's calculated as a metal, without LO–TO splitting, so if the real crystal has a gap, the top of each band of modes may be too low.", "The forces are those of its calculated ferromagnetic order at 0 K.", "The dispersion's lines are in the reciprocal axes of the conventional cell, and run from Γ up to the wave that doubles the primitive cell. A point with * is interpolated, which is least sure for the lowest branches, and can make a real mode imaginary. On a superlattice under 10 Å across, a low mode with * can be off by half or more, as one was in our test of HfVGe. Here the interpolation may well make the lowest modes too soft.", "The remaining notes are on the crystal's structure and ground state.", "The magnetic order is undecided, since the lowest states are too close to rank with confidence."]}, "run_times": {"this_property": ["r²SCAN single point, 127 runs (spin-polarised): from 23 s (9 atoms, 504 k-points) to 10 min (54 atoms, 80 k-points) on 16 vCPUs, summing to 4.4 h.", "phonopy, phonon spectrum and thermal properties from given force constants (9 atoms): 3 s on 4 vCPUs (Intel Xeon).", "phonopy, phonon density of states from given force constants (9 atoms): 3 s on 4 vCPUs (Intel Xeon).", "phonopy, phonon dispersion from given force constants (9 atoms): 2 s on 4 vCPUs (Intel Xeon).", "Together these used 71 vCPU-hours."]}}